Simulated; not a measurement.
{"formula": "K2LaCeTe4", "space_group": "P2/m", "property": "relaxed structure and formation energy", "method": {"name": "r²SCAN+rVV10", "program": "dft"}, "notes": ["A learned potential took the relaxation's first steps, and DFT finished it. No distortion of lower symmetry was looked for, except any that an order of spins or orbitals brings, so the crystal may be unstable against one.", "The values with spin–orbit coupling rest on a further run, with no atom moved and the spins started along c. All the others leave it out.", "The hull is built from a list of measured and predicted phases of these elements, in the same method. Most of those were relaxed by a learned potential and then loosely by DFT, which in a few left the potential's cell as it was.", "A label such as K1 counts that element's sites, in the structure's order.", "The formation energy is relative to bcc K, double hcp La, fcc Ce and trigonal Te.", "Our list of phases has no other structure of this formula, so none was compared.", "r²SCAN leaves the 4f electron of trivalent Ce at the Fermi level, which can make an insulator a metal. A partly filled 4f shell has several states in r²SCAN, and a calculation can end in one that is up to 0.1 eV per atom above the lowest.", "Its gap is called direct or indirect in the zone of the magnetic cell, which is twice as large as the crystal's primitive cell and folds its bands.", "r²SCAN+rVV10 can choose the wrong magnetic order, or give one to a crystal that really has none.", "The moment on Ce is the spin alone, without the orbital moment, which opposes the spin and is usually larger."], "caution": "Some of these results are doubtful; see the notes after them.", "structure": {"cell": {"a": 8.081, "b": 4.666, "c": 8.51, "beta": 108.45}, "sites": [["K", "1a", 0, 0, 0], ["K", "1e", 0.5, 0.5, 0], ["La", "1f", 0, 0.5, 0.5], ["Ce", "1g", 0.5, 0, 0.5], ["Te", "2m", 0.2421, 0, 0.7202], ["Te", "2n", 0.2624, 0.5, 0.281]], "relaxed_in": "r²SCAN+rVV10", "before_relaxation": {"source": "a calculated one from the Alexandria database", "space_group": "P2/m", "cell": {"a": 8.129, "b": 4.693, "c": 8.646, "beta": 108.27}, "sites": [["K", "1a", 0, 0, 0], ["K", "1e", 0.5, 0.5, 0], ["La", "1f", 0, 0.5, 0.5], ["Ce", "1g", 0.5, 0, 0.5], ["Te", "2m", 0.2408, 0, 0.7156], ["Te", "2n", 0.2645, 0.5, 0.2858]]}}, "values": {"formation_energy_eV_per_atom": -1.706, "energy_above_hull_meV_per_atom": 0, "cohesive_energy_eV_per_atom": 4.26, "band_gap_eV": 1.05, "gap_is_direct": true, "least_direct_gap_eV": 1.05, "density_g_per_cm3": 4.73, "volume_Å3_per_atom": 38.04, "magnetic_order": "antiferromagnetic", "kind_of_order_is_decided_in_this_method": true, "net_moment_μB_per_formula_unit": 0.0, "formation_energy_with_spin_orbit_eV_per_atom": -1.699, "band_gap_with_spin_orbit_eV": 0.99, "dimensions_of_bonding": 3, "is_polar": false, "nearest_neighbours_Å": {"Ce–Te": 3.21, "La–Te": 3.23, "K–Te": 3.51}, "neighbours": {"K1": "6 Te at 3.53 Å [KTe₆ octahedron, angles 83 to 97°]", "K2": "6 Te at 3.51 Å [KTe₆ octahedron, angles 83 to 97°]", "La": "6 Te (4 at 3.23 and 2 at 3.24 Å) [LaTe₆ octahedron, angles 87 to 93°]", "Ce": "6 Te at 3.21 Å [CeTe₆ octahedron, angles 87 to 93°]", "Te1": "1 Ce at 3.21 Å, 2 La at 3.23 Å and 3 K (2 at 3.51 and 1 at 3.53 Å)", "Te2": "2 Ce at 3.21 Å, 1 La at 3.24 Å and 3 K (1 at 3.51 and 2 at 3.53 Å)"}, "lowest_mixture_of_other_formulas": [{"formula": "KCeTe2", "space_group": "R-3m", "share_of_atoms": 0.5, "formation_energy_eV_per_atom": -1.666, "structure_is_by_analogy": true}, {"formula": "KLaTe2", "space_group": "R-3m", "share_of_atoms": 0.5, "formation_energy_eV_per_atom": -1.745, "structure_is_from": "the Materials Project"}], "energy_above_that_mixture_meV_per_atom": 0}, "notes_on_the_results": {"notes": ["The lowest orders that were compared lie within 1 meV per magnetic atom of each other, so in this method the crystal would order only below about 10 K, if at all, unless other pairs of spins couple more strongly.", "Through its 6 Te, La shares edges with 2 La and 4 Ce. Through its 6 Te, Ce shares edges with 4 La and 2 Ce. That count leaves out K.", "Beside the open 4f shell of trivalent Ce, the gap in r²SCAN+rVV10 usually opens at the 4f levels, and one of this size was typically a third of HSE06's in our tests."], "on_the_method": {"known_error": "On compounds with a large volume per atom in our tests, it missed measured formation enthalpies by 0.06 eV per atom and volumes by 1.7% on average. Its competing phases and elements may have used any of our builds. Put on one zero, their energies agreed within 0.13 meV per atom in nine of ten, but about one magnetic run in fifty ended in another state."}}, "run_times": {"relaxation_and_ground_state": ["The learned potential PET-MAD, first guess at the structure, which DFT may not use (8 atoms): 9 s on 4 vCPUs (AMD EPYC).", "r²SCAN+rVV10 single point, 9 runs (spin-polarised): from 17 s (8 atoms, 36 k-points, light settings) to 73 s (8 atoms, 32 k-points) on 4 vCPUs, summing to 4.6 min.", "r²SCAN+rVV10 single point, 4 runs (16 atoms, spin-polarised, light settings): from 10 s to 32 s (both of those: 18 k-points) on 16 vCPUs, summing to 79 s.", "r²SCAN+rVV10 relaxation, 4 runs (spin-polarised): from 49 s (8 atoms, 140 k-points, 2 steps) to 2.1 min (16 atoms, 64 k-points, 2 steps) on 16 vCPUs, summing to 6.9 min.", "r²SCAN+rVV10 single point (8 atoms, 32 k-points, light settings): 5 s on 4 vCPUs (AMD EPYC).", "r²SCAN+rVV10 single point with band energies, 3 runs (16 atoms, spin-polarised): from 69 s (64 k-points, bands at 57 k-points) to 2.8 min (64 k-points, bands at 68 k-points) on 16 vCPUs, summing to 5.2 min.", "r²SCAN+rVV10+SOC single point with band energies (16 atoms, 12 k-points, bands at 11 k-points): 7.5 min on 16 vCPUs (Intel Xeon).", "Together these used 5.9 vCPU-hours."]}}